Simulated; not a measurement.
{"formula": "BiU3N4", "space_group": "P4/mmm", "property": "magnetic ground state among collinear orders", "method": {"name": "r²SCAN", "program": "dft", "known_error": "On compounds of Ce, Yb and the actinides in our tests, it told rightly whether a magnet has a net moment or is an antiferromagnet in 29 of 41, and gave moments to 30 of 43 that have no magnetic order. Its competing phases and elements may have used any of our builds. Put on one zero, their energies agreed within 0.13 meV per atom in nine of ten, but about one magnetic run in fifty ended in another state."}, "notes": ["The moments are spins alone, and a site's is that within a sphere whose radius is about 0.4 of its atom's shortest bond.", "A label such as U1 counts that element's sites, in the structure's order.", "The values with spin–orbit coupling rest on a further run, with no atom moved and the spins started along c. All the others leave it out. A small change in an actinide's spin doesn't show that the coupling matters little.", "The polarisation is averaged over about 0.1 eV.", "A partly filled 5f shell has several states in r²SCAN, and a calculation can end in one that is up to 0.1 eV per atom above the lowest, with another gap and another ranking of the magnetic orders. In our tests, r²SCAN's volumes for metals with moments on uranium ran from 4% too small to 7% too large. In our tests against measurement, r²SCAN bound U₂N₃ too strongly, by 0.12 to 0.15 eV per atom, though it had UN's formation energy right.", "The moments on uranium are the spins alone, without the orbital moment, which opposes the spin and is usually as large or larger. The real moments on uranium, and their order, may be quite different, and in many such metals they vanish.", "DFT can miss strong correlation in the 5f bands of uranium, so the real states at the Fermi level may be quite different.", "r²SCAN can give a metal moments that are too large, or that the real one lacks, and can choose the wrong order."], "caution": "Some of these results are doubtful; see the notes after them.", "structure": {"cell": {"a": 3.847, "c": 9.198}, "sites": [["Bi", "1a", 0, 0, 0], ["U", "1b", 0, 0, 0.5], ["U", "2h", 0.5, 0.5, 0.2363], ["N", "4i", 0, 0.5, 0.3506]], "relaxed_in": "r²SCAN", "starting_structure": "a calculated one from the Alexandria database"}, "values": {"magnetic_order": "ferrimagnetic", "kind_of_order_is_decided_in_this_method": false, "net_moment_μB_per_formula_unit": 1.01, "magnetisation_T": 0.086, "site_moments_μB": {"U1": 0.89, "U2": [1.22, -1.12], "N": [0.02, -0.11]}, "spin_polarisation_at_fermi_level_percent": 80, "with_spin_orbit": {"sizes_of_spin_moments_μB": {"U": {"from": 0.72, "to": 1.06}}, "net_spin_moment_μB_per_formula_unit": 0.91}, "without_it_on_the_same_k_points": {"sizes_of_spin_moments_μB": {"U": {"from": 0.9, "to": 1.22}}, "net_spin_moment_μB_per_formula_unit": 1.03}, "list_of_orders": [{"order": "parallel spins", "energy_meV_per_magnetic_atom": 0}, {"order": "the ground state's order (spins opposed in half of the U1–U2 pairs at 3.64 Å, none of the U1–U1 pairs at 3.83 Å and all of the U2–U2 pairs at 4.33 Å)", "energy_meV_per_magnetic_atom": 0.3}, {"order": "spins opposed in none of the U1–U2 pairs at 3.64 Å, none of the U1–U1 pairs at 3.83 Å and all of the U2–U2 pairs at 4.33 Å", "energy_meV_per_magnetic_atom": 2.2}, {"order": "spins opposed in all of the U1–U2 pairs at 3.64 Å, none of the U1–U1 pairs at 3.83 Å and all of the U2–U2 pairs at 4.33 Å", "energy_meV_per_magnetic_atom": 10.2}]}, "ground_state": {"method": "r²SCAN", "program": "dft", "energy_above_hull_meV_per_atom": 0}, "notes_on_the_results": {"notes": ["By their coarse meshes of k-points, the list's energies can be several meV off.", "The magnetic order is undecided, since the lowest states are too close to rank with confidence. One of them has a net moment of 3.7 μB per formula unit, and the values are for another. Spins are opposed in half of the U1–U2 pairs at 3.64 Å and in none of the U1–U1 pairs at 3.85 Å.", "This is the lowest state found from 15 collinear starts. The list's distances and energies, per U, are from rougher runs with fewer k-points, on the structure relaxed from parallel spins. With the two compared states relaxed and with the full k-points, this state lies 1.4 meV per U below parallel spins. The list leaves out further states, from +9.9 up.", "Spin–orbit coupling takes the ground state's density of states at the Fermi level from 0.33 to 0.46 per eV per atom."]}}